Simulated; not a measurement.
{"formula": "Ba11In6O3", "space_group": "I4/mcm", "property": "surface energy and work function", "of": {"face": "(1 0 1)", "terminations": ["Ba, with Ba at 0.54 Å and In2O at 0.72 Å beneath it as cut", "2 Ba, with Ba at 0.42 Å and In at 0.53 Å beneath it as cut"]}, "method": {"name": "r²SCAN on a slab", "program": "dft", "known_error": "In our r²SCAN tests, work functions were 0.2 eV too low on average and up to 0.7 (37 faces of 16 crystals), and five elements' mean surface energies within 21% of measurement; compounds' are untested."}, "notes": ["The surface stress is rough: in our test on one face of a metal, it went from 0.8 to 1.9 N/m with the mesh and the thickness.", "The cut breaks 10.8 Ba–In (3.58 to 3.87 Å), 4.1 Ba–O (2.76 to 2.83 Å) and 0.7 In–In (3.13 Å) bonds per nm², for the two new faces together.", "The slab's two sides differ, so its energy and stress are their means, and any pair of numbers is in the order of the terminations.", "The slab is bare and stoichiometric. A learned potential (PET-OMat) chose its cut and starting positions, from which r²SCAN relaxed it, with its middle held. A reconstruction may have been missed, and no other thickness was tried."], "caution": "Some of these results are doubtful; see the notes after them.", "structure": {"cell": {"a": 15.485, "c": 11.207}, "sites": [["Ba", "4c", 0, 0, 0], ["Ba", "8h", 0.2305, 0.7305, 0], ["Ba", "16i", 0.1261, 0.1261, 0.25], ["Ba", "16l", 0.1257, 0.6257, 0.2967], ["In", "8h", 0.0655, 0.5655, 0], ["In", "16k", 0.0007, 0.7571, 0], ["O", "4a", 0, 0, 0.25], ["O", "8e", 0.25, 0.25, 0.25]], "relaxed_in": "r²SCAN", "starting_structure": "a calculated one from the Materials Project", "slab": {"atoms": 80, "thickness_A": 18.2, "surface_cell": {"a": 12.3, "b": 12.3, "gamma": 78.0}}}, "values": {"mean_surface_energy_J_per_m2": 0.58, "work_function_eV": [2.43, 2.28], "mean_tensile_surface_stress_averaged_over_directions_N_per_m": 0.1, "outer_atoms_move_out_from_slab_middle_A": [{"Ba": -0.17}, {"Ba": {"least": -0.12, "greatest": 0.34}}]}, "ground_state": {"method": "r²SCAN", "program": "dft", "energy_above_hull_meV_per_atom": 0, "magnetic_order": "none"}, "notes_on_the_results": {"notes": ["Relaxing moves Ba atoms by up to 2.3 Å, so the values are of a face that has rearranged, and may no longer end as it was cut.", "Another cut of this face gives 0.54 J/m², as the mean of its two sides."]}, "run_times": {"this_property": ["The learned potential PET-OMat, first guess at the structure, which DFT may not use (40 atoms): 9 s on 4 vCPUs (AMD EPYC).", "The learned potential PET-OMat, screening and relaxations of candidate slabs, 4 runs: from 1.7 min (at most 112 atoms, 1 face) to 4.5 min (at most 194 atoms, 8 faces) on 16 vCPUs, summing to 12 min.", "r²SCAN relaxation in a fixed cell, 6 runs (cell with vacuum): from 5.9 min (40 atoms, 16 k-points, 4 steps) to 2.1 h (80 atoms, 9 k-points, 15 steps) on 16 vCPUs (AMD EPYC), summing to 6.3 h.", "r²SCAN single point, 5 runs: from 69 s (40 atoms, 192 k-points) to 35 min (80 atoms, 16 k-points, cell with vacuum) on 16 vCPUs (AMD EPYC), summing to 45 min.", "r²SCAN single point, 5 runs (80 atoms): from 8.8 min (16 k-points, cell with vacuum) to 14 min (25 k-points, cell with vacuum) on 32 vCPUs (AMD EPYC), summing to 58 min.", "Together these used 146 vCPU-hours.", "These runs were for 6 cuts of its faces together."]}}